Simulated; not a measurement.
{"property": "formation energy and charge levels of a defect in a 2D semiconductor or insulator", "host": "monolayer h-BN (honeycomb)", "formula": "BN", "defect": "As on a site of N beside a vacancy on a site of N", "symbol": "As_N–v_N", "series": ["Atoms on a site of N, beside a vacancy on a site of N, in monolayer h-BN, with what is put in changing", "Monolayers with As on the site of an anion beside a vacancy on the site of an anion, with the host changing"], "method": "Plane-wave PAW DFT in our DFT code, on a free-standing monolayer that repeats only in its plane, with no symmetry and no vibrations. r²SCAN+rVV10 made 78 rough relaxations in a cell of 50 sites at one k-point, from different sites, remade bonds, random moves and net spins, and from the lowest neutral shapes among 120 relaxations in a learned potential. The search had no starts from the learned potential PET-MAD. In 3,051 other cases its starts gave a neutral form over 0.1 eV (4% of a typical gap) below the other first starts' in 1.0%, and such a form of another defect in 2.4%. That test covered only neutral states. r²SCAN+rVV10 relaxed the lowest few at each charge in the main cell of 162 sites at Γ, and HSE06, which has no dispersion here, relaxed the lowest few of those, and each charge's shape at the next. r²SCAN+rVV10 also tried HSE06's lowest. rev-vdW-DF2 relaxed only r²SCAN+rVV10's lowest, or failing that HSE06's. Each of these three functionals has its own lattice, which is held. Forces were brought under 0.025 eV/Å. The charges from −2 to +2 were tried. The screened hybrid is a single point on HSE06's structure. It is r²SCAN with a share of exact exchange that follows the sheet's calculated screening, from 18% at short range to 100% at long range. Spin–orbit coupling is only in the values that name it, which are single points with any moment along the normal. Each listed charge's lowest state in the main cell was tested by our DFT code's search for lower electronic states. A charged cell is corrected to a lone defect by our own form of the dielectric-slab correction (after Komsa and others, Phys. Rev. X 4, 031044), with r²SCAN+rVV10's static polarisabilities and the far atoms' potentials.", "lab_check_and_known_error": "This kind missed its lab check for levels, sites and ionisation energies, and passed it for the type of doping. The levels were measured by tunnelling in Mo and W dichalcogenides on substrates, while these sheets are free, and are themselves uncertain by 0.1 to 0.35 eV. With spin–orbit shifts added, HSE06's one-electron levels missed 21 measured depths by 0.30 eV on average (14% of the gap, against a mark of 10%), mostly by being shallower, and ordered 87% of clearly different pairs rightly. Its charge transition levels missed 12 by 0.29 eV (15%), the screened hybrid's by 0.27 (14%), and both ordered only 55% rightly. HSE06 had the measured type of doping in 24 of 26 cases, and the site, shape or spin in 10 of 14, some of them measured on thicker crystals, and two hosts' ionisation energies missed by 3% on average. Before doubtful measurements were set aside those were 25 of 29, 10 of 15 and, for three hosts, 6%. No formation energy was checked against a measurement. In r²SCAN+rVV10, and mostly in Mo and W dichalcogenides, a cell about twice as large moved formation energies and levels by 0.02 eV on average (under 1% of the mean energy or gap), though a shallow carrier's can move by 0.2. In that functional VASP repeated 49 formation energies to 0.02 eV on average (0.7% of their mean size), and 99 levels to under 0.01 eV (0.3% of the gap). In 59 cases from across this kind, a search with three times the starts found an HSE06 state that was over 0.1 eV lower (4% of a typical gap) at 10 of 195 charges, by up to 0.85 eV, though at none in a Mo or W dichalcogenide.", "definitions": "A defect counts as named while its guests stay near their sites and no other atom leaves its own by most of a bond. Other defects of the same atoms, such as swaps, weren't searched in full. Charge transition levels are thermodynamic, between the lowest shapes and spins found at each charge, and include the weakly screened energy of charging a sheet in vacuum. Of the band gaps, only the screened hybrid's and G₀W₀'s have that energy too, so a level just beyond another method's edge (a negative depth) can be inside a free sheet's gap. The screened hybrid's depths can be a few tenths of an eV too large, as its gap is mostly wider than G₀W₀'s and lacks spin–orbit coupling. A substrate or a dielectric would narrow the gap, and make donors and acceptors shallower. A carrier spreads over the cell if its mean weight on the outer half of the atoms is over 60% of that on all. A charge that is only such a carrier isn't counted, and a method that doesn't hold a charge has no value for its levels. A defect that is positive at mid-gap acts as a donor, and one that is negative as an acceptor, while a neutral one may still be a deep trap. There two charges are given where a level lies within 0.1 eV, and a neutral defect's spread carrier counts as given up. The screening length is 2π times the in-plane polarisability. One-electron levels are Kohn–Sham eigenvalues above that method's valence band, aligned by the far atoms with no charge correction. They're among the ten bands on either side of the last filled one, less those that spread over the cell. Without spin or spin–orbit coupling each holds two electrons. HSE06's solid reservoirs have r²SCAN+rVV10's cells, which are scaled to its own minimum unless they hold layers, chains or molecules. In a limit that is rich in one of the host's elements, the monolayer sets the other's, and no further compound is considered. A method in which the monolayer is unstable against its elements has no such limits. Heights count from the bent sheet, and nearest atoms are in Å from the defect's middle, with z along the normal. Moments are Hirshfeld's. A small v is a vacancy.", "notes": ["The bottom of this sheet's conduction band is a weakly bound state near the vacuum level, so depths from it are less sure.", "As_N–v_N(+1) bends or strains the whole cell, so its energy depends on the cell's size.", "As_N–v_N(-1) bends or strains the whole cell, so its energy depends on the cell's size.", "At the charge +2, r²SCAN+rVV10 didn't hold a further hole at the defect.", "At the charge -2, r²SCAN+rVV10 didn't hold a further electron at the defect."], "host_values": {"lattice_constants_Å": {"HSE06": [2.495], "r²SCAN+rVV10": [2.499], "rev-vdW-DF2": [2.509]}, "bonds_in_HSE06_Å": {"B–N": [1.44]}, "band_gap_eV": {"HSE06": 5.67, "screened hybrid": 7.72, "r²SCAN+rVV10": 5.21, "rev-vdW-DF2": 4.36, "r²SCAN+rVV10 with spin–orbit coupling": 5.21, "G₀W₀ from r²SCAN, on HSE06's structure": 7.34}, "valence_band_from_the_vacuum_eV": {"HSE06": -6.57, "screened hybrid": -7.85, "r²SCAN+rVV10": -6.04, "rev-vdW-DF2": -5.97, "r²SCAN+rVV10 with spin–orbit coupling": -6.04}, "static_screening_length_in_r²SCAN+rVV10_Å": 8.6, "formation_energy_eV_per_formula_unit": {"HSE06": -2.67, "r²SCAN+rVV10": -2.69, "rev-vdW-DF2": -2.55}}, "formation_energy_when_neutral_eV": {"caution": "Some of these results are doubtful; see the notes after them.", "from solid As (R-3m) and N₂ gas": {"HSE06": 11.44, "r²SCAN+rVV10": 11.58, "rev-vdW-DF2": 11.27}, "on the two limits": "They are lower bounds, since a guest's own compounds with the host's elements may form first, which can raise them by several eV.", "B-rich, with As from solid As (R-3m)": {"HSE06": 6.11, "r²SCAN+rVV10": 6.2, "rev-vdW-DF2": 6.17}, "N-rich, with As from solid As (R-3m)": {"HSE06": 11.44, "r²SCAN+rVV10": 11.58, "rev-vdW-DF2": 11.27}, "notes_on_the_results": {"caution": ["The defect bends or strains the whole cell, so its energies depend on the cell's size, and a substrate would change them."]}}, "energy_to_part_it_into_its_two_neutral_defects_eV": {"HSE06": 1.37, "r²SCAN+rVV10": 1.32, "rev-vdW-DF2": 1.27}, "charge_with_the_Fermi_level_at_mid_gap": {"HSE06": "0", "screened hybrid": "0", "r²SCAN+rVV10": "0", "rev-vdW-DF2": "0"}, "charges_stable_within_the_gap": {"HSE06": [1, 0, -1], "screened hybrid": [1, 0, -1]}, "charge_transition_levels": [{"transition": "(+1/0)", "from_the_vacuum_eV": {"HSE06": -4.92, "screened hybrid": -5.03, "r²SCAN+rVV10": -4.95, "rev-vdW-DF2": -5.03, "r²SCAN+rVV10 with spin–orbit coupling": -4.95}, "above_the_valence_band_eV": {"HSE06": 1.65, "screened hybrid": 2.82, "r²SCAN+rVV10": 1.09, "rev-vdW-DF2": 0.94, "r²SCAN+rVV10 with spin–orbit coupling": 1.09}, "below_the_conduction_band_eV": {"HSE06": 4.02, "screened hybrid": 4.9, "r²SCAN+rVV10": 4.11, "rev-vdW-DF2": 3.42, "r²SCAN+rVV10 with spin–orbit coupling": 4.11}}, {"transition": "(0/-1)", "from_the_vacuum_eV": {"HSE06": -2.72, "screened hybrid": -2.66, "r²SCAN+rVV10": -2.67, "rev-vdW-DF2": -3.01, "r²SCAN+rVV10 with spin–orbit coupling": -2.67}, "above_the_valence_band_eV": {"HSE06": 3.85, "screened hybrid": 5.19, "r²SCAN+rVV10": 3.38, "rev-vdW-DF2": 2.96, "r²SCAN+rVV10 with spin–orbit coupling": 3.38}, "below_the_conduction_band_eV": {"HSE06": 1.82, "screened hybrid": 2.53, "r²SCAN+rVV10": 1.83, "rev-vdW-DF2": 1.4, "r²SCAN+rVV10 with spin–orbit coupling": 1.83}}], "agreement_of_the_methods": "HSE06, r²SCAN+rVV10 and rev-vdW-DF2 agree on the sign of the formation energy from the elements, and span 0.31 eV, or 3% of the largest. HSE06, screened hybrid, r²SCAN+rVV10 and rev-vdW-DF2 agree on its charge at mid-gap. From the vacuum, the 4 functionals' (+1/0) levels span 0.11 eV, or 2% of HSE06's gap. From the vacuum, the 4 functionals' (0/-1) levels span 0.35 eV, or 6% of HSE06's gap.", "states": [{"charge": 1, "method": "HSE06", "net_spin_μB": 0, "structure": "One As lies 1.37 Å along the normal and 0.20 Å sideways from a site of N, with 3 B at 1.97, 2.00 and 2.02 Å. A site of N is empty, and around it B–B is 2.18, 2.51 and 2.56 Å, against 2.50 Å in the perfect sheet. The two sites are 2.50 Å apart. The sheet bends by 0.6 Å across the cell.", "Bader_charges_e": ["As -0.16"], "one_electron_levels_in_the_gap_eV": {"HSE06": ["3.12: empty, 80% on B, 17% on N", "4.24: empty, 79% on B, 19% on N", "4.68: empty, 73% on B, 15% on N, 11% on As", "5.20: empty, 72% on B, 18% on N, 9% on As", "5.66: empty, 74% on B, 23% on N"], "r²SCAN+rVV10 with spin–orbit coupling": ["2.36 (×2): empty", "3.49 (×2): empty", "3.94 (×2): empty", "4.43 (×2): empty", "4.90 (×2): empty", "5.00 (×2): empty", "5.16 (×2): empty"]}, "charge_correction_eV": 0.86, "nearest_atoms": ["As 0.36 -0.60 1.89", "B -1.02 0.19 0.68", "B -2.05 2.06 0.22", "B 0.51 2.13 0.26", "B 1.82 0.03 0.73", "B 0.42 -2.34 0.86", "N -2.05 -0.70 0.28", "N -2.03 3.49 0.22", "N 0.43 3.51 0.16", "N -3.29 1.38 0.07", "N 1.69 1.39 0.26", "N -0.81 -2.94 0.47", "N 2.97 -0.76 0.45", "N 1.69 -2.96 0.63", "B -2.04 -2.19 0.32", "B -0.82 4.26 0.18", "B -3.33 -0.06 0.07", "B 2.95 -2.22 0.51"]}, {"charge": 0, "method": "HSE06", "net_spin_μB": 1, "structure": "One As lies 1.38 Å along the normal and 0.33 Å sideways from a site of N, with 3 B at 1.97, 2.03 and 2.06 Å. A site of N is empty, and around it B–B is 1.82, 2.28 and 2.60 Å, against 2.50 Å in the perfect sheet. The two sites are 2.50 Å apart. Of the host's atoms, these have drawn together: B–B from 2.50 to 1.82 Å. The sheet bends by 0.6 Å across the cell.", "largest_moments_μB": ["B 0.30", "B 0.24", "B 0.14", "As 0.05"], "Bader_charges_e": ["As -0.24"], "one_electron_levels_in_the_gap_eV": {"HSE06": ["0.23: up, filled, 35% on As, 35% on B, 30% on N", "1.82: up, filled, 72% on B, 20% on N, 8% on As", "5.35: up, empty, 74% on B, 20% on N, 6% on As", "5.42: up, empty, 75% on B, 16% on N, 10% on As", "0.08: down, filled, 40% on N, 32% on B, 28% on As", "0.31: down, filled, 42% on As, 35% on B, 23% on N", "3.82: down, empty, 81% on B, 15% on N", "5.50: down, empty, 73% on B, 18% on N, 10% on As", "5.60: down, empty, 74% on B, 18% on N, 8% on As"], "r²SCAN+rVV10 with spin–orbit coupling": ["0.03: filled", "0.18: filled", "0.23: filled", "1.60: filled", "3.17: empty", "4.57: empty", "4.64: empty", "4.75: empty", "4.87: empty", "5.11: empty"]}, "nearest_atoms": ["As 0.33 -0.52 1.75", "B -1.08 0.43 0.59", "B 0.49 1.99 0.03", "B -2.08 1.94 0.38", "B 0.42 -2.30 0.78", "B 1.84 0.00 0.61", "N -2.03 -0.67 0.15", "N 0.43 3.42 0.04", "N -2.03 3.41 0.36", "N -0.79 -2.93 0.37", "N 1.75 1.33 0.06", "N 1.71 -2.96 0.61", "N -3.35 1.35 0.04", "N 3.01 -0.80 0.41", "B -2.01 -2.14 0.19", "B -0.81 4.15 0.21", "B -3.33 -0.08 -0.02", "B 2.97 -2.24 0.49"]}, {"charge": -1, "method": "HSE06", "net_spin_μB": 0, "structure": "One B lies 0.26 Å along the normal and 0.69 Å sideways from a site of N, with 2 B at 1.71 and 1.85 Å, 1 N at 1.72 Å and 1 As at 2.14 Å. One As lies 1.41 Å along the normal and 0.38 Å sideways from a site of N, with 3 B at 1.97, 2.04 and 2.14 Å. A site of B is empty. The sheet bends by 0.7 Å across the cell.", "Bader_charges_e": ["B +0.55", "As -0.28"], "one_electron_levels_in_the_gap_eV": {"HSE06": ["0.00: filled, 73% on N, 21% on B, 6% on As", "0.28: filled, 61% on N, 24% on B, 15% on As", "0.70: filled, 49% on N, 26% on B, 25% on As", "0.88: filled, 44% on B, 30% on As, 26% on N", "1.36: filled, 48% on B, 30% on As, 21% on N", "2.78: filled, 70% on B, 16% on N, 14% on As"], "r²SCAN+rVV10 with spin–orbit coupling": ["0.02 (×2): filled", "0.12 (×2): filled", "0.24 (×2): filled", "0.64 (×2): filled", "0.81 (×2): filled", "1.26 (×2): filled", "2.61 (×2): filled"]}, "charge_correction_eV": 0.95, "nearest_atoms": ["B -0.60 0.55 0.45", "As 0.65 -0.60 1.75", "B 0.77 1.71 -0.04", "N -1.63 -0.74 -0.01", "B -1.75 1.81 0.54", "B 0.78 -2.37 0.75", "B 2.21 -0.13 0.66", "B -1.62 -2.19 0.05", "N 0.76 3.22 -0.01", "N -0.41 -3.02 0.27", "N -1.70 3.29 0.47", "N 2.12 1.17 0.06", "B -2.94 -0.18 -0.01", "N -3.02 1.24 0.19", "N 2.07 -3.07 0.63", "N 3.39 -0.93 0.48", "B -0.45 3.98 0.22", "B 3.33 -2.36 0.54"]}], "lowest_neutral_shapes_of_the_search": [{"method": "r²SCAN+rVV10, roughly, in the small cell", "above_the_lowest_eV": 0.0, "net_spin_μB": 1, "structure": "One As lies 1.32 Å along the normal and 0.29 Å sideways from a site of N, with 3 B at 1.96, 2.03 and 2.05 Å. A site of N is empty, and around it B–B is 1.83, 2.39 and 2.61 Å, against 2.50 Å in the perfect sheet. The two sites are 2.50 Å apart. Of the host's atoms, these have drawn together: B–B from 2.50 to 1.83 Å. The sheet bends by 0.5 Å across the cell."}, {"method": "r²SCAN+rVV10, roughly, in the small cell", "above_the_lowest_eV": 1.41, "net_spin_μB": 1, "structure": "One B lies 0.52 Å along the normal and 0.80 Å sideways from a site of B, with 1 N at 1.46 Å, 1 B at 1.77 Å and 1 As at 1.94 Å. One As lies 2.00 Å along the normal and 0.51 Å sideways from a site of N, with 2 B at 1.94 and 2.07 Å. From it, that site's other neighbours are 1 B at 2.90 Å. A site of N is empty, and around it B–B is 2.06 Å, against 2.50 Å in the perfect sheet. The sheet bends by 0.4 Å across the cell."}], "run_times": ["r²SCAN+rVV10 single point in our DFT code (50 atoms): 9 s on 4 vCPUs (AMD EPYC).", "r²SCAN+rVV10 rough relaxations of the search, up to eight in turn, in our DFT code, 16 runs (49 atoms): 50 to 7,561 s each on 4 vCPUs (AMD EPYC 9755).", "relaxations with a learned potential, and not DFT (49 atoms): 7 s on one shared H100.", "r²SCAN+rVV10 single point in our DFT code, 5 runs (161 to 162 atoms): 28 to 118 s each on 16 vCPUs (AMD EPYC, AMD EPYC 9755).", "r²SCAN+rVV10 relaxation in our DFT code, 8 runs (161 atoms): 124 to 2,454 s each on 16 vCPUs (AMD EPYC 9755, Intel Xeon 6975P-C).", "HSE06 single point in our DFT code (162 atoms): 16 s on one H200.", "HSE06 relaxation in our DFT code, 7 runs (161 atoms): 14 to 31 s each on one H100.", "HSE06 search for a lower electronic state in our DFT code, 3 runs (161 atoms): 29 to 39 s each on one H100.", "r²SCAN+rVV10 search for a lower electronic state in our DFT code, 3 runs (161 atoms): 132 to 229 s each on 16 vCPUs (AMD EPYC 9755, Intel Xeon 6975P-C).", "screened hybrid single point in our DFT code (162 atoms): 33 s on one H200.", "screened hybrid single point with a search for a lower electronic state in our DFT code, 3 runs (161 atoms): 38 to 89 s each on one H100.", "rev-vdW-DF2 single point in our DFT code (162 atoms): 27 s on 16 vCPUs (AMD EPYC).", "rev-vdW-DF2 relaxation with a search for a lower electronic state in our DFT code, 3 runs (161 atoms): 154 to 398 s each on 16 vCPUs (AMD EPYC 9755).", "r²SCAN+rVV10 spin–orbit single point in our DFT code (162 atoms): 14 s on one H200.", "r²SCAN+rVV10 spin–orbit single point with a search for a lower electronic state in our DFT code, 3 runs (161 atoms): 13 to 22 s each on one H100."]}